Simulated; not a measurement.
{"formula": "ScRhPt6", "space_group": "P4/mmm", "property": "plasma frequency and Fermi velocity", "method": {"name": "r²SCAN", "program": "The DFT code and BoltzTraP2 26.3.1", "known_error": "In our tests on 28 metals, its plasma frequencies missed the measured ones by 13% in the median and were mostly too high, most of all in the magnets Fe and FeSn, at 1.7 and 2.6 times the measured."}, "notes": ["BoltzTraP2 interpolated the bands from 2574 irreducible k-points. The sums over the Fermi surface are at 300 K, without spin–orbit coupling. The plasma frequency is Drude's, unscreened. All electrons are taken to have one mean free path λ, which isn't calculated. Correlations that make electrons heavier are left out.", "These are the figures of the magnetic order that is given, and can change much with that order.", "The remaining notes are on the crystal's structure and ground state.", "The magnetic orders were compared without spin–orbit coupling, which is strong on Rh, and can change which is lowest.", "r²SCAN can give a metal moments that are too large, or that the real one lacks, and can choose the wrong order."], "structure": {"cell": {"a": 5.564, "c": 3.988}, "sites": [["Sc", "1a", 0, 0, 0], ["Rh", "1c", 0.5, 0.5, 0], ["Pt", "2f", 0, 0.5, 0], ["Pt", "4k", 0.2529, 0.2529, 0.5]], "relaxed_in": "r²SCAN", "starting_structure": "a calculated one from the Alexandria database"}, "values": {"plasma_frequency_eV": 4.96, "rms_fermi_velocity_1e5_m_per_s": 3.88, "resistivity_times_mean_free_path_1e-16_ohm_m2": 9.22, "lowest_plasma_frequency_eV": 4.71, "highest_plasma_frequency_eV": 5.08, "resistivity_times_mean_free_path_along_best_axis_1e-16_ohm_m2": 9.12, "resistivity_times_mean_free_path_along_worst_axis_1e-16_ohm_m2": 9.27, "spin_polarisation_of_current_percent": 7}, "ground_state": {"method": "r²SCAN", "program": "dft", "energy_above_hull_meV_per_atom": 47, "magnetic_order": "ferromagnetic"}, "notes_on_the_results": {"notes": ["The plasma frequency is 5.08 eV in the ab plane and 4.71 along c, with a root mean square of 4.96.", "The resistivity times λ is 9.27 × 10⁻¹⁶ Ω m² in the ab plane and 9.12 along c, with a harmonic mean of 9.22.", "The mean plasma frequency is 3.63 eV for the majority spin and 3.38 eV for the minority spin, which add in squares. In these sums the two spins have 0.34 and 0.63 states per eV and atom, with root-mean-square velocities of 4.81 and 3.27 × 10⁵ m/s. With one relaxation time, the current's spin polarisation is 7%, in favour of the majority spin."]}, "run_times": {"this_property": ["r²SCAN single point with band energies, 14 runs (8 atoms, 700 k-points, spin-polarised): from 13 s (bands at 515 k-points) to 58 s (bands at 320 k-points) on 16 vCPUs, summing to 5.5 min.", "BoltzTraP2, band interpolation and Boltzmann transport, 5 runs (8 atoms, 21 bands): from 24 s (70 irreducible k-points) to 90 s (2,574 irreducible k-points) on 4 vCPUs (AMD EPYC), summing to 3.2 min.", "Together these used 1.7 vCPU-hours."]}}